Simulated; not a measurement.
{"formula": "BaSr4O5", "space_group": "C2/m", "property": "effective masses", "method": {"name": "r²SCAN without spin–orbit coupling or phonons, as the bare bands' conductivity masses, averaged over each edge's carriers at 300 K", "program": "The DFT code and BoltzTraP2 26.3.1", "known_error": "In our tests against HSE06 with spin–orbit coupling, r²SCAN's mean masses were 8% off for the electrons of 12 semiconductors and 13% off for the holes of nine, which were mostly too light."}, "notes": ["A carrier's mass is the harmonic mean over directions.", "The distance to the next band is the least at one k-point, among the states within 0.1 eV of the edge.", "Coordinates of k are in the reciprocal axes of the conventional cell.", "The remaining notes are on the crystal's structure and ground state.", "The gap in r²SCAN is typically 20 to 30% too narrow, by our tests."], "structure": {"cell": {"a": 12.296, "b": 3.698, "c": 9.095, "beta": 119.57}, "sites": [["Ba", "2a", 0, 0, 0], ["Sr", "4i", 0.1981, 0, 0.7963], ["Sr", "4i", 0.399, 0, 0.5951], ["O", "2c", 0, 0, 0.5], ["O", "4i", 0.2038, 0, 0.309], ["O", "4i", 0.3942, 0, 0.108]], "relaxed_in": "r²SCAN", "starting_structure": "a calculated one from the Alexandria database"}, "values": {"electron_mass_mₑ": 0.53, "electron_masses_by_direction_mₑ": {"along b": 0.43, "at 22° from a": 0.49, "at 22° from the normal to the ab plane": 0.8}, "electron_density_of_states_mass_mₑ": 0.77, "effective_density_of_conduction_states_at_300_K_per_cm3": 1.7e+19, "conduction_bottom_at": "zone-boundary point k = (1, 0, 0)", "distance_to_the_next_conduction_band_eV": 1.61, "hole_mass_mₑ": 2.5, "hole_masses_by_direction_mₑ": {"along b": 2.3, "at 26° from the normal to the bc plane": 2.6, "at 26° from c": 2.8}, "hole_density_of_states_mass_mₑ": 6.3, "effective_density_of_valence_states_at_300_K_per_cm3": 4e+20, "valence_top_at": "zone-boundary point k = (0.5, 0.5, 0)", "distance_to_the_next_valence_band_eV": 0.0}, "ground_state": {"method": "r²SCAN", "program": "dft", "energy_above_hull_meV_per_atom": 17, "magnetic_order": "none"}, "run_times": {"this_property": ["r²SCAN single point with band energies (10 atoms, 54 k-points, bands at 85 k-points): 9 s on 4 vCPUs (AMD EPYC).", "r²SCAN single point with band energies, 4 runs (10 atoms, 54 k-points): from 7 s (bands at 264 k-points) to 18 s (bands at 320 k-points) on 16 vCPUs (AMD EPYC), summing to 47 s.", "BoltzTraP2, band interpolation and Boltzmann transport (10 atoms, 7 bands, 597 irreducible k-points): 5 s on 4 vCPUs (AMD EPYC).", "Together these used 13 vCPU-minutes."]}}